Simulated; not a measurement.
{"formula": "BaMg11Ag", "space_group": "C2/m", "property": "orbital make-up of the electronic states", "method": {"name": "r²SCAN, with Löwdin's projections of the states", "program": "our DFT code", "known_error": "In our tests on 61 crystals, our DFT code and VASP agreed within 0.05 eV on a centre and 1 point on a share nine times in ten, but another choice of orbitals often changes a share by 10 to 60% of itself, and typically moves a centre by 0.1 eV, or by 0.3 for an early metal's d and 0.7 for a metal's p."}, "notes": ["Our DFT code projects the states on free atoms' orbitals, made orthogonal by Löwdin's method, and our own script averages over energy, so counts and shares are approximate.", "A shell's centre is the mean energy of the middle 80% of its filled states, over all its element's atoms, and its marks are the means around their 10% and 90% points. Its count includes its share of the bonds, so a formally empty shell has one too.", "Energies are from the Fermi level, and states are counted down to −12 eV, or −17 for Ba 5p. A shell may have gaps between its marks, so its centre is a mean and needn't be a level. Weight in a distant band can pull a mark far out, and the centre too.", "Densities of states are of both spins, and are converged to about 5%, except beside narrow peaks and in dips. Those at the Fermi level are averaged over about 0.1 eV, so beside a steep edge they take in its tail.", "The empty d shell of Ba is projected on for the shares, and not for the counts.", "The d shell of Ba is wide enough to take in part of the neighbours' states, so its weight at the Fermi level can be too high.", "These states are calculated without spin–orbit coupling, which would split Ba 5p."], "caution": "Some of these results are doubtful; see the notes after them.", "structure": {"cell": {"a": 5.79, "b": 14.86, "c": 7.871, "beta": 109.71}, "sites": [["Ba", "2a", 0, 0, 0], ["Mg", "2c", 0, 0, 0.5], ["Mg", "4e", 0.25, 0.25, 0], ["Mg", "8j", 0.1015, 0.3915, 0.2297], ["Mg", "8j", 0.1746, 0.176, 0.3597], ["Ag", "2d", 0, 0.5, 0.5]], "relaxed_in": "r²SCAN", "starting_structure": "a calculated one from the Alexandria database"}, "values": {"filled_shells": {"Ba 5p": {"electrons_per_atom": 6.0, "centre_eV": -13.65, "lower_mark_eV": -13.7, "upper_mark_eV": -13.6}, "Ag 4d": {"electrons_per_atom": 9.9, "centre_eV": -5.14, "lower_mark_eV": -5.4, "upper_mark_eV": -4.7}}, "states_at_the_fermi_level_per_eV_per_atom": 0.45, "mean_states_per_eV_per_atom_in_ranges_from_the_fermi_level": {"−1.5 to 0 eV": 0.46, "−0.3 to 0 eV": 0.53, "0 to 0.3 eV": 0.35, "0 to 1.5 eV": 0.37}, "shares_at_the_fermi_level_percent": {"Ba 5d": 24, "the rest": 76}, "states_at_the_fermi_level_per_eV_per_atom_of_its_element": {"Ba 5d": 1.39, "Ag 4d": 0.028}}, "ground_state": {"method": "r²SCAN", "program": "our DFT code", "energy_above_hull_meV_per_atom": 17, "magnetic_order": "none"}, "notes_on_the_results": {"notes": ["Within 1.5 eV of the Fermi level the density of states, per eV and atom and averaged over about 0.1 eV, is highest (0.56) at −0.20 eV. It stays above half of that from −2.98 to +0.78 eV, which reaches beyond those 1.5 eV. Within 1.5 eV of the Fermi level it is lowest (0.27) at +0.80 eV.", "The rest of the states lies in shells that aren't named, such as most elements' outer s, or in no orbital, as between the atoms. At the Fermi level it is so large that the named shells are a poor description. Most metals' empty p shells aren't projected on, so their neighbours' counts and shares take in part of that weight."]}, "run_times": {"this_property": ["Our DFT code, r²SCAN single point with density of states, 2 runs (13 atoms, 245 k-points, 1,521-point k-mesh for the density of states): 60 to 61 s each on 16 vCPUs (AMD EPYC).", "Of these, the runs added for the analysis of the shells (methods run: r²SCAN) used 16 vCPU-minutes.", "Of these, the runs added for the analysis of the Fermi level (methods run: r²SCAN) used 16 vCPU-minutes.", "A calculation may also rest on runs that weren't added for it."]}}